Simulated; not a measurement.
{"formula": "CaFe3Ge2", "space_group": "P6_3/mmc", "property": "band gap", "method": {"name": "HSE06, without phonons or spin–orbit coupling", "program": "dft", "known_error": "In our tests HSE06 closed several narrow gaps, of up to 0.3 eV, and an optical one of 0.75 eV. A zero can also be false where the real crystal has a lower symmetry."}, "notes": ["The remaining notes are on the crystal's structure and ground state.", "r²SCAN puts the magnetic metals Cr, Fe and Co too low in energy beside many of their compounds, so one that has been made can seem unstable, most of all where that element is among its competing phases.", "r²SCAN can give a metal moments that are too large, or that the real one lacks, and can choose the wrong order."], "values": {"band_gap_eV": 0.0}, "structure": {"cell": {"a": 4.035, "c": 14.069}, "sites": [["Ca", "2b", 0, 0, 0.25], ["Fe", "2a", 0, 0, 0], ["Fe", "4f", "1/3", "2/3", 0.066], ["Ge", "4f", "1/3", "2/3", 0.6092]], "relaxed_in": "r²SCAN", "starting_structure": "a calculated one from the Alexandria database"}, "ground_state": {"method": "r²SCAN", "program": "dft", "energy_above_hull_meV_per_atom": 50, "band_gap_eV": 0.0, "magnetic_order": "ferromagnetic"}, "notes_on_the_results": {"notes": ["Neither spin has a gap at the Fermi level in HSE06."]}, "run_times": {"this_property": ["HSE06 single point with band energies (12 atoms, 98 k-points, bands at 7 k-points, spin-polarised): 79 s on 16 vCPUs (AMD EPYC).", "HSE06 single point (12 atoms, 98 k-points, spin-polarised): 46 s on 16 vCPUs (AMD EPYC).", "Together these used 33 vCPU-minutes."]}}